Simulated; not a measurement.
{"film": "hydrogenated amorphous silicon carbonitride (SiCN:H) with 21% H", "gas": "Ne", "method": "Plane-wave PAW DFT in VASP 6.6.1, at Γ, in fixed periodic cells with one neutral molecule or atom of the gas. The learned potential PET-MAD-S 1.6, with D3, proposed the sites and paths, and chose the optimiser's steps. Any structure here was then relaxed on r²SCAN+rVV10's own forces, with a cutoff of 400 eV and VASP's standard PAW datasets for most non-metals. Those settings also gave the vibrations, and leave multiple bonds such as N₂'s about 1% too long. Energies are single points at those structures, with more accurate datasets and a cutoff of 600 eV, in r²SCAN+rVV10, rev-vdW-DF2, PBE0-D3(BJ) and r²SCAN. The last lacks long-range dispersion, and any of them may prefer another site or path than the first's. Spin is assumed to be absent. Energies have no zero-point or thermal term, unless they say so.", "cells": "The film is modelled by 5 periodic cells, with no surface, which were chosen from 12 for a low energy and a wide gap. Each was built from chosen groups, with no dangling bond, by Wooten, Winer and Weaire's bond switching on our own rough springs, at a chosen 2.35 g/cm³, so its chemistry is assumed, and a deposited film has more defects. The learned potential PET-MAD-S 1.6 then relaxed each, with or without a brief anneal, and kept whichever of 60 or more local disturbances lowered it, and r²SCAN+rVV10 relaxed it to zero stress. Relaxing them broke a few bonds in four of the five, so their gaps may be those of defects. This case tried 5 of them, with their atoms relaxed again in VASP.", "check_against_measurements": "This case has no verdict of its own. r²SCAN+rVV10's medians, with zero-point energy, were compared with measurements by marks that were set beforehand. For He, Ne, H₂, O₂, Ar and N₂ in plain, melt-quenched amorphous SiO₂ they're 0.07 eV from silica glass's heats of solution on average, and five bind too strongly. That passes the mark of 0.1 eV, but is 64% of their mean size, so it shows little more than that they're small. SiO₂ of ordinary density that was built by bond switching does the same.", "known_errors": "These are in r²SCAN+rVV10, with percentages of the values' mean size. A case's cells scatter by 0.12 eV (33%) on average, as a standard deviation, so a median of five is itself rough. In cells of 22 films, nearly all of light elements, eight k-points, relaxing at the final settings, or single points in a second code (our DFT code) each moved the value by at most 0.006 eV (under 2%) on average, as did eight copies of the cell with one molecule, in the learned potential. A harder search from another seed found a site more than 0.05 eV lower in 1 of 30 cells, by 0.38 eV (57% of that one).", "film_alone": {"atoms_in_a_cell": {"Si": 46, "N": 32, "C": 26, "H": 28}, "density_g_per_cm3": 2.45, "median_gap_at_Γ_eV": {"r²SCAN+rVV10": 1.91, "rev-vdW-DF2": 1.65, "PBE0-D3(BJ)": 3.42, "r²SCAN": 1.92}}, "definitions": "A cell's energy of solution is that of moving one molecule or atom from the vacuum to the lowest site found in that cell, and is negative where it binds. The gas has to stay whole, with no new covalent bond, though it may bind to a metal's ion, and H₂O, NH₃, HF and H₂ to any cation. The potential relaxed it from dozens of starts in each cell, and r²SCAN+rVV10 from the lowest few of those. A real film also has rare sites that cells so small lack, which could hold the first of a gas more tightly. The gas's vibrations are harmonic, with the film held. One whose force constant is negative or under 0.05 eV/Å² is listed as soft, and is raised to that wherever it's used. The film's strain energy is that of its atoms as they stand, with the gas taken away, minus the relaxed film's. Two of the film's atoms count as bonded up to 0.33 Å beyond their covalent radii's sum, but not a metal to a metal, Si or Ge, nor two cations that only share an edge. A bond is listed as broken or made only if their distance also changes by more than 0.5 Å.", "cells_with_a_value": 5, "median_energy_of_solution_eV": {"r²SCAN+rVV10": -0.15, "rev-vdW-DF2": -0.1, "PBE0-D3(BJ)": -0.08, "r²SCAN": -0.05}, "methods_with_dispersion_agree": {"on_the_sign": true, "spread_eV": 0.07, "as_a_percent_of_r²SCAN+rVV10's": 47}, "r²SCAN+rVV10's_median_with_the_gas's_zero-point_energy_eV": -0.14, "by_cell": {"cell 1": {"energy_above_the_free_gas_eV": {"r²SCAN+rVV10": -0.13, "rev-vdW-DF2": -0.02, "PBE0-D3(BJ)": -0.02, "r²SCAN": -0.01}, "r²SCAN+rVV10": {"zero-point_energy_above_the_free_gas's_eV": 0.02, "gas's_wavenumbers_per_cm": [60, 100, 120], "nearest_contacts_Å": "Ne···H 2.22, Ne···H 2.31, Ne···H 2.45, Ne···H 2.62, Ne···H 2.69, Ne···H 2.82", "gas's_Bader_charge": -0.03, "from_its_centre_to_the_untouched_film's_nearest_atom_Å": 2.21, "film's_largest_move_Å": "H 0.08", "film's_strain_energy_eV": 0.0, "film's_bonds_changed": "none", "film's_atoms_within_4_Å_of_that_centre": "H -1.20 0.20 1.86; H 2.10 -0.04 -0.97; H -1.66 -1.14 -1.39; H -2.49 -0.79 0.26; H 1.11 1.99 1.43; H 1.96 -0.62 1.92; H -2.58 0.53 -1.21; N 0.27 2.47 1.74; H 2.34 1.80 -0.84; N -1.40 -1.83 -2.10; N -1.94 -0.06 2.50; C 2.85 -0.80 -1.17; N -1.12 -2.93 0.92; C -0.75 0.94 -3.15; Si 0.38 2.36 -2.41; C 1.35 -3.08 -0.66; Si 2.78 -2.12 0.12; C 2.63 -1.48 1.82; Si -2.72 -2.21 0.56; Si -0.44 -1.00 -3.39; N -0.48 3.39 -1.09; Si 2.02 -2.11 -2.15; C 2.17 2.33 -1.78; Si -0.52 3.58 0.64; Si -2.57 1.17 -2.56; Si -0.09 -3.93 -0.03"}}, "cell 2": {"energy_above_the_free_gas_eV": {"r²SCAN+rVV10": -0.12, "rev-vdW-DF2": -0.05, "PBE0-D3(BJ)": -0.04, "r²SCAN": -0.01}, "r²SCAN+rVV10": {"zero-point_energy_above_the_free_gas's_eV": 0.01, "gas's_wavenumbers_per_cm": [50, 50, 120], "nearest_contacts_Å": "Ne···H 2.38, Ne···H 2.73, Ne···H 2.79, Ne···H 2.99, Ne···Si 3.11, Ne···C 3.13", "gas's_Bader_charge": -0.03, "from_its_centre_to_the_untouched_film's_nearest_atom_Å": 2.35, "film's_largest_move_Å": "H 0.03", "film's_strain_energy_eV": 0.0, "film's_bonds_changed": "none", "film's_atoms_within_4_Å_of_that_centre": "H 1.77 -0.10 -1.58; H -1.40 2.29 -0.53; H -0.52 -1.99 -1.88; H -2.48 0.91 1.39; Si -1.34 -0.88 2.67; C -1.89 0.92 2.32; C 2.81 -0.43 -1.39; N -2.07 -1.98 1.49; N 0.25 -1.26 3.08; N 2.73 1.47 1.30; Si 3.41 0.11 0.32; H 0.86 3.40 -1.16; Si -0.21 -3.39 -1.51; Si 1.89 1.52 2.93; H -2.57 0.36 -2.90; Si -1.17 2.66 2.62; Si -1.22 3.74 -0.27; N 3.52 -1.22 1.38"}}, "cell 3": {"energy_above_the_free_gas_eV": {"r²SCAN+rVV10": -0.16, "rev-vdW-DF2": -0.13, "PBE0-D3(BJ)": -0.1, "r²SCAN": -0.06}, "r²SCAN+rVV10": {"zero-point_energy_above_the_free_gas's_eV": 0.01, "gas's_wavenumbers_per_cm": [30, 40, 60], "nearest_contacts_Å": "Ne···H 2.55, Ne···H 2.75, Ne···H 2.79, Ne···H 2.91, Ne···H 3.02, Ne···H 3.24", "gas's_Bader_charge": -0.02, "from_its_centre_to_the_untouched_film's_nearest_atom_Å": 2.54, "film's_largest_move_Å": "H 0.01", "film's_strain_energy_eV": 0.0, "film's_bonds_changed": "none", "film's_atoms_within_4_Å_of_that_centre": "H -0.28 -2.52 0.25; H -1.92 1.60 -1.15; H 0.61 -1.46 2.29; H 0.09 2.21 -1.89; H -1.31 2.08 1.75; H 3.22 -0.28 -0.20; H -2.89 -0.38 -1.43; H -1.84 -1.36 -2.48; N 0.22 3.41 0.41; Si -0.07 2.82 2.02; C -2.57 2.27 -0.58; N -0.04 -1.99 2.88; N 1.11 1.81 2.79; N -0.16 -3.49 0.55; H -2.33 0.25 2.73; C -2.66 -0.63 -2.47; H -2.61 -2.47 0.94; C 0.63 2.86 -2.58; H -1.15 1.54 3.46; H 2.32 -2.77 -1.62; Si -3.62 1.38 0.82; H 1.68 2.53 -2.59"}}, "cell 4": {"energy_above_the_free_gas_eV": {"r²SCAN+rVV10": -0.15, "rev-vdW-DF2": -0.12, "PBE0-D3(BJ)": -0.09, "r²SCAN": -0.05}, "r²SCAN+rVV10": {"zero-point_energy_above_the_free_gas's_eV": 0.01, "gas's_wavenumbers_per_cm": ["soft", 30, 70], "nearest_contacts_Å": "Ne···H 2.35, Ne···H 2.56, Ne···H 2.84, Ne···H 2.85, Ne···H 2.88, Ne···H 3.12", "gas's_Bader_charge": -0.02, "from_its_centre_to_the_untouched_film's_nearest_atom_Å": 2.34, "film's_largest_move_Å": "N 0.58", "film's_strain_energy_eV": 0.0, "film's_bonds_changed": {"made": {"Si–N": 1}}, "film's_atoms_within_4_Å_of_that_centre": "H 1.23 -1.99 0.19; H -0.88 1.15 2.10; H -1.17 2.55 -0.46; H -2.80 0.24 0.50; H 2.42 1.51 0.36; H -0.38 -0.02 -3.10; H 2.03 -1.17 2.26; H 1.52 -1.27 -2.60; H 1.79 2.60 -0.87; N 1.81 -2.80 -0.03; N -1.42 1.26 2.96; C 2.53 2.52 -0.06; H 3.02 0.25 1.99; H -0.75 -3.53 0.40; C -3.51 1.03 0.25; H -0.26 2.58 -2.70; C 3.07 -0.81 2.32; N -2.82 0.39 -2.72"}}, "cell 5": {"energy_above_the_free_gas_eV": {"r²SCAN+rVV10": -0.15, "rev-vdW-DF2": -0.1, "PBE0-D3(BJ)": -0.08, "r²SCAN": -0.05}, "r²SCAN+rVV10": {"zero-point_energy_above_the_free_gas's_eV": 0.01, "gas's_wavenumbers_per_cm": [40, 60, 80], "nearest_contacts_Å": "Ne···H 2.61, Ne···H 2.70, Ne···H 2.78, Ne···H 2.91, Ne···H 2.94, Ne···N 3.24", "gas's_Bader_charge": -0.02, "from_its_centre_to_the_untouched_film's_nearest_atom_Å": 2.6, "film's_largest_move_Å": "H 0.02", "film's_strain_energy_eV": 0.0, "film's_bonds_changed": "none", "film's_atoms_within_4_Å_of_that_centre": "H -0.55 -2.25 1.20; H -1.62 0.07 2.16; H -1.27 2.44 -0.35; H 2.61 -0.26 1.26; H 0.98 -1.38 -2.41; N 1.55 2.17 -1.83; N 0.99 1.50 2.77; N -0.54 0.52 -3.23; C -1.11 2.86 -1.36; C -1.35 -3.00 1.07; N -1.44 0.00 3.16; H -2.29 -2.43 1.09; Si -1.74 1.66 -2.64; Si 0.26 0.17 3.69; Si 1.00 1.45 -3.28; Si 0.58 3.54 -1.32; H -1.72 -2.51 -2.41; C 3.24 -0.16 2.16"}}}, "notes_on_the_results": {"doubts": ["At cell 4's lowest site, the film has settled 0.03 eV below its first form, even with the gas taken out, so that energy counts from the settled film."]}, "run_times": ["r²SCAN+rVV10 relaxation and vibrations of the free gas, in VASP (1 atoms): 50 s on 16 vCPUs (AMD EPYC).", "single points in r²SCAN+rVV10, then rev-vdW-DF2, then r²SCAN, then PBE0-D3(BJ), in VASP, 17 runs (1 to 133 atoms): 209 to 1,726 s each on 16 vCPUs (AMD EPYC, Intel Xeon).", "r²SCAN+rVV10 relaxation of the film alone, in VASP, 10 runs (132 atoms): 160 to 448 s each on 16 vCPUs (AMD EPYC).", "the search for sites and paths with the learned potential PET-MAD-S 1.6, 5 runs (133 atoms): 1,338 to 3,856 s each on 16 vCPUs (AMD EPYC, Intel Xeon).", "r²SCAN+rVV10 relaxation of the gas at a site, in VASP, 19 runs (133 atoms): 126 to 544 s each on 16 vCPUs (AMD EPYC, Intel Xeon).", "r²SCAN+rVV10 search for the saddle at a top, in VASP, 11 runs (133 atoms): 424 to 941 s each on 16 vCPUs (AMD EPYC, Intel Xeon).", "r²SCAN+rVV10 relaxations from both sides of the highest top, in VASP, 5 runs (133 atoms): 857 to 1,712 s each on 16 vCPUs (AMD EPYC, Intel Xeon).", "single points in r²SCAN+rVV10, in VASP, 10 runs (132 atoms): 182 to 428 s each on 16 vCPUs (AMD EPYC, Intel Xeon).", "r²SCAN+rVV10 vibrations of the gas in the held film, in VASP, 10 runs (133 atoms): 433 to 637 s each on 16 vCPUs (AMD EPYC, Intel Xeon)."]}